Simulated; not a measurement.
{"formula": "Ge3SiO8", "space_group": "P3_221", "property": "phonon spectrum", "method": {"name": "harmonic phonons by finite displacements in r²SCAN", "program": "The DFT code for the forces and phonopy 4.13 for the interpolation, with our own scripts for the force constants and sums", "known_error": "In our tests of r²SCAN on insulators without moments, the highest optical frequency at Γ, without any longitudinal shift, was typically 1.3% from the measured one (91 crystals) and the entropy at 298 K 1.2% (62), with nine in ten within about 6 and 4%, but one soft polar mode was 30% too low."}, "notes": ["The force constants are from frozen waves at 4 distinct wavevectors, on a superlattice that is at least 11 Å across.", "The LO–TO splitting is from Born charges and ε∞ found by perturbation theory with r²SCAN.", "The optical frequencies at Γ are without the shift of the longitudinal modes.", "The sums over the modes are given whether or not the crystal survives to each temperature, and leave out anharmonicity and thermal expansion.", "An instability between the calculated wavevectors could be missed, as could a weak one to a uniform strain.", "The Debye temperature is that of a Debye spectrum with the same mean frequency, and can lie far from the usual one, which rests on the sound waves.", "The dispersion's lines are in the reciprocal axes of the conventional cell, and run from Γ up to the wave that doubles the primitive cell. A point with * is interpolated, which is least sure for the lowest branches, and can make a real mode imaginary. At ζ = 0 the longitudinal modes have their shift for that direction. Only the lowest and the highest modes are listed, and … stands for the rest.", "The remaining notes are on the crystal's structure and ground state.", "The gap in r²SCAN is typically 20 to 30% too narrow, by our tests."], "values": {"has_imaginary_modes": false, "highest_frequency_cm-1": 1090, "optical_frequencies_at_gamma_cm-1": [59, 64, 64, 98, 102, 102, 114, 114, 120, 120, 122, 126, 126, 129, 130, 130, 144, 157, 158, 158, 175, 183, 183, 192, 220, 220, 228, 228, 231, 233, 233, 233, 243, 253, 258, 258, 264, 273, 276, 276, 291, 291, 302, 302, 315, 317, 317, 329, 363, 370, 370, 376, 381, 381, 403, 403, 411, 443, 467, 467, 472, 513, 520, 520, 525, 525, 541, 558, 560, 560, 573, 573, 626, 632, 632, 655, 655, 671, 671, 672, 679, 852, 852, 867, 867, 884, 884, 889, 915, 918, 918, 922, 922, 975, 1010, 1010, 1020, 1020, 1025, 1025, 1029, 1035, 1045, 1061, 1061], "highest_longitudinal_frequency_at_gamma_cm-1": 1090, "frequencies_at_zone_boundary_cm-1": {"M": [43, 44, 60, 63, 72, 74, 75, 77, 99, 100, 101, 110, 122, 125, 127, 129, 131, 137, 138, 141, 159, 168, 172, 178, 179, 190, 199, 200, 214, 214, 217, 221, 228, 237, 239, 245, 247, 253, 255, 276, 278, 282, 285, 292, 300, 303, 309, 319, 320, 321, 325, 359, 374, 378, 379, 382, 387, 402, 403, 406, 461, 462, 477, 486, 503, 512, 518, 524, 539, 544, 552, 559, 566, 574, 580, 626, 632, 633, 653, 659, 666, 674, 677, 678, 852, 862, 867, 867, 872, 905, 911, 913, 914, 920, 921, 947, 974, 1015, 1020, 1020, 1021, 1024, 1031, 1034, 1038, 1046, 1070, 1082], "A": [50, 70, 70, 72, 72, 73, 76, 97, 102, 102, 106, 106, 129, 130, 130, 133, 145, 145, 158, 161, 164, 164, 198, 198, 205, 205, 206, 213, 219, 219, 222, 222, 224, 230, 233, 246, 246, 254, 254, 265, 265, 274, 288, 294, 294, 299, 299, 302, 304, 330, 330, 366, 366, 369, 379, 381, 381, 400, 400, 401, 457, 457, 461, 471, 471, 502, 502, 514, 523, 567, 567, 567, 573, 573, 574, 620, 620, 650, 663, 670, 670, 670, 693, 693, 854, 858, 858, 876, 876, 886, 908, 908, 909, 927, 927, 946, 977, 1000, 1000, 1013, 1028, 1028, 1030, 1035, 1035, 1049, 1076, 1076], "L": [71, 76, 77, 80, 82, 84, 85, 92, 94, 98, 105, 106, 128, 132, 140, 145, 146, 150, 151, 156, 170, 175, 177, 182, 183, 196, 204, 208, 213, 214, 216, 220, 225, 233, 242, 242, 251, 262, 264, 267, 270, 277, 280, 291, 295, 300, 304, 308, 312, 321, 327, 365, 366, 372, 374, 375, 383, 397, 398, 405, 460, 463, 468, 475, 480, 489, 495, 512, 526, 563, 567, 568, 570, 576, 577, 614, 620, 660, 662, 670, 673, 674, 688, 690, 855, 857, 858, 875, 878, 882, 904, 909, 912, 927, 928, 951, 978, 996, 999, 1015, 1024, 1028, 1029, 1034, 1045, 1046, 1074, 1075]}, "dispersion_cm-1": {"(ζ, 0, 0)": {"ζ = 0": [0, 0, 0, 59, 64, 64, 98, 102, 102, 114, 114, 120, 120, 122, 126, 127, 129, 130, 130, 144, 157, "…", 1035, 1043, 1045, 1061, 1086], "ζ = 1/4*": [23, 30, 40, 58, 67, 69, 89, 98, 99, 104, 109, 115, 122, 123, 127, "…", 1035, 1041, 1046, 1065, 1084], "ζ = 1/2": [43, 44, 60, 63, 72, 74, 75, 77, 99, 100, 101, 110, 123, 125, 127, "…", 1034, 1038, 1046, 1070, 1082]}, "(ζ, ζ, 0)": {"ζ = 0": [0, 0, 0, 59, 64, 64, 98, 102, 102, 114, 114, 120, 120, 122, 126, 127, 129, 130, 130, 144, 157, "…", 1035, 1043, 1045, 1061, 1086], "ζ = 1/3*": [48, 51, 51, 68, 70, 70, 82, 83, 83, 89, 109, 109, 123, 123, 127, 134, 134, 135, 142, 142, 148, 170, "…", 1024, 1031, 1036, 1036, 1047, 1076, 1076], "ζ = 1/2": [43, 44, 60, 63, 72, 74, 75, 77, 99, 100, 101, 110, 123, 125, 127, "…", 1034, 1038, 1046, 1070, 1082]}, "(0, 0, ζ)": {"ζ = 0": [0, 0, 0, 59, 64, 64, 98, 102, 102, 114, 114, 120, 120, 122, 126, 126, 129, 130, 130, 144, 157, 158, 158, 175, "…", 1025, 1025, 1029, 1045, 1061, 1061, 1090], "ζ = 1/4*": [35, 56, 73, 73, 79, 82, 86, 88, 88, 93, 99, 102, 118, 119, 123, 126, "…", 1035, 1039, 1054, 1068, 1086], "ζ = 1/2": [50, 70, 70, 72, 72, 73, 76, 97, 102, 102, 106, 106, 129, 130, 130, 133, 145, 145, 158, 161, 164, 164, "…", 1028, 1028, 1030, 1035, 1035, 1049, 1076, 1076]}}, "density_of_states": {"bin_width_cm-1": 100, "percent_of_modes": [8, 16, 17, 12, 7, 9, 8, 0, 5, 7, 10]}, "mean_frequency_cm-1": 463, "mean_frequency_by_element_cm-1": {"Ge": 303, "Si": 592, "O": 507}, "debye_temperature_of_the_mean_frequency_K": 888, "widest_gap_cm-1": 159, "branch_groups": [{"branches": 51, "range_cm-1": [0, 331], "kinetic_energy_percent": {"O": 59, "Ge": 37}}, {"branches": 6, "range_cm-1": [359, 387], "kinetic_energy_percent": {"O": 76, "Si": 12, "Ge": 11}}, {"branches": 3, "range_cm-1": [395, 420], "kinetic_energy_percent": {"O": 70, "Si": 19, "Ge": 11}}, {"branches": 15, "range_cm-1": [443, 582], "kinetic_energy_percent": {"O": 71, "Ge": 26}}, {"branches": 9, "range_cm-1": [614, 693], "kinetic_energy_percent": {"O": 48, "Si": 34, "Ge": 18}}, {"branches": 12, "range_cm-1": [852, 951], "kinetic_energy_percent": {"O": 89}}, {"branches": 12, "range_cm-1": [974, 1090], "kinetic_energy_percent": {"O": 81, "Si": 16}}], "zero_point_energy_meV_per_atom": 86.1, "vibrational_free_energy_meV_per_atom": {"50 K": 86, "100 K": 84, "200 K": 76, "298 K": 61, "600 K": -16, "1000 K": -171}, "vibrational_entropy_J_per_K_mol_atoms": {"50 K": 1.4, "100 K": 4.7, "200 K": 11.5, "298 K": 17.5, "600 K": 31.1, "1000 K": 42.8}, "isochoric_heat_capacity_J_per_K_mol_atoms": {"50 K": 2.8, "100 K": 7.1, "200 K": 13.0, "298 K": 16.7, "600 K": 21.8, "1000 K": 23.7}, "isochoric_specific_heat_at_298_K_J_per_g_K": 0.535, "mean_on_site_force_constant_N_per_m": {"Ge": 616, "Si": 740, "O": 340}, "rms_displacement_along_one_axis_at_298_K_Å": {"Ge": 0.082, "Si": 0.081, "O": 0.109}, "rms_displacement_along_one_axis_at_0_K_Å": {"Ge": 0.037, "Si": 0.043, "O": 0.061}, "rms_displacement_by_axis_at_298_K_Å": {"Ge": {"c": 0.075, "perpendicular to c": 0.085}, "Si": {"c": 0.076, "perpendicular to c": 0.084}, "O": {"c": 0.102, "perpendicular to c": 0.112}}}, "structure": {"cell": {"a": 9.944, "c": 5.6}, "sites": [["Ge", "3a", 0.2703, 0, "2/3"], ["Ge", "6c", 0.2274, 0.73, 0.0142], ["Si", "3a", 0.7774, 0, "2/3"], ["O", "6c", 0.0523, 0.7101, 0.109], ["O", "6c", 0.0579, 0.1987, 0.0944], ["O", "6c", 0.1476, 0.4494, 0.4339], ["O", "6c", 0.1943, 0.5485, 0.9233]], "relaxed_in": "r²SCAN", "starting_structure": "an ordered model of a disordered alloy, made by putting other elements into a structure from the Materials Project or the Crystallography Open Database and relaxing it with the learned potential PET-OMat"}, "ground_state": {"method": "r²SCAN", "program": "dft", "energy_above_hull_meV_per_atom": 51, "magnetic_order": "none"}, "notes_on_the_results": {"notes": ["The zone's boundary is listed only where a wave doubles the cell. The softest mode there has 59% of its kinetic energy on Ge and 36% on O, and moves the atoms mostly perpendicular to c."]}, "run_times": {"this_property": ["r²SCAN single point (36 atoms, 48 k-points): 42 s on 4 vCPUs (AMD EPYC).", "r²SCAN single point, 167 runs: from 11 s (36 atoms, 48 k-points) to 51 s (72 atoms, 24 k-points) on 16 vCPUs (AMD EPYC), summing to 91 min.", "r²SCAN DFPT permittivity and Born charges with their ground state (36 atoms, 36 k-points, further k-points of its own for the field's response): 45 s on 16 vCPUs (AMD EPYC).", "phonopy, phonon spectrum and thermal properties from given force constants (36 atoms): 9 s on 4 vCPUs (AMD EPYC).", "phonopy, phonon density of states from given force constants (36 atoms): 9 s on 4 vCPUs (Intel Xeon).", "phonopy, phonon dispersion from given force constants (36 atoms): 3 s on 4 vCPUs (Intel Xeon).", "Together these used 25 vCPU-hours."]}}